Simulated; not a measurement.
{"material": "amorphous Sc₀.₆Ta₀.₄O₁.₉ on GaN", "family": "amorphous insulators on GaN and silicon carbide", "design": {"channel": "GaN", "host": "Sc", "guest": "Ta", "share": 0.4, "nitrogen": 0}, "what": "one periodic stack of partly crystallised Sc₀.₆Ta₀.₄O₁.₉ and GaN(0001), with two interfaces", "formula": "Ga120Sc23Ta15H18N120O81", "method": "Quenched from the melt with the learned potential PET-MAD, and partly relaxed in r²SCAN with the channel's inner planes held. The barriers use this stack's line-up, HSE06 edges for the channel, and dielectric-dependent PBE0 edges for the vibrating glass. The channel is two mirrored halves, whose backs are capped with hydrogen and face each other across a gap.", "check_against_measurements": {"summary": "Barriers for holes were compared with 18 photoemission values from three groups, mostly of simple oxides on GaN. A change of insulator within one group's values was 0.63 eV off, against 1.03 eV for predicting no change, but among the metal oxides alone it was hardly better than predicting no change. Barriers for electrons failed the same check (1.6 eV off, no better than no change), and oxynitrides, the interface's own dipole and the other properties are unchecked.", "properties": {"barrier for holes": {"bar": "missed, with an error in a change of 0.63 eV, where 0.5 was allowed and predicting no change gives 1.03", "least_change_taken_as_resolved": "0.65 eV"}}, "failed": {"barrier for electrons": "an error in a change of 1.63 eV, against a bar of 0.50 and 1.60 for predicting no change"}}, "known_limit": "Against 12 measured cases on GaN and SiC, ten of this method's conduction edges were within about 0.8 eV, as often high as low. MgO's was about 3 eV too low, and that of an oxide of Al and Ti 1.5 eV too high. So a change in the barrier for electrons between insulators was no better than predicting none.", "caveats": ["By our own rule, a cell is partly crystallised if its cations' strongest Bragg peak is over half a perfect crystal's. Glassy ones have 0.15 to 0.4 of it, and some lie between.", "The hybrid's gaps of these glasses can miss those of real films by about 2 eV either way. Silica's is 9.9 eV against a measured 8.9 (Afanas'ev and Stesmans, 2000), and MgO's barriers on GaN are 2.3 eV for holes and 0.1 for electrons, against a measured 1.2 and 2.8 (Supardan and colleagues, 2019)."], "quench_ps": 13.8, "partly_crystallised": true, "strongest_bragg_peak_of_the_cations": 0.51, "barriers_ev": {"electrons": 2.037, "holes": 0.581}, "r2scan_gap_at_one_k_point_ev": 2.006, "largest_force_left_ev_angstrom": 0.039, "structure_from_learned_potential": {"lattice_angstrom": [[9.567, 5.524, 0.0], [-9.567, 5.524, 0.0], [0.0, 0.0, 47.654]], "sites_fractional": [["Ga", 0.0028, 0.5019, 0.5886], ["Ga", 0.1705, 0.831, 0.5883], ["Ga", 0.0021, 0.0009, 0.5886], ["Ga", 0.168, 0.3313, 0.5891], ["Ga", 0.3326, 0.6641, 0.5885], ["Ga", 0.3331, 0.1647, 0.5879], ["Ga", 0.5001, 0.4997, 0.5878], ["Ga", 0.667, 0.8312, 0.5891], ["Ga", 0.5058, 0.0023, 0.5902], ["Ga", 0.6689, 0.333, 0.5879], ["Ga", 0.831, 0.665, 0.5896], ["Ga", 0.8342, 0.1678, 0.5895], ["N", 0.1683, 0.6651, 0.5744], ["N", 0.3371, 0.9996, 0.5755], ["N", 0.1682, 0.1665, 0.5746], ["N", 0.3333, 0.4984, 0.575], ["N", 0.5002, 0.8329, 0.5765], ["N", 0.5007, 0.3326, 0.5752], ["N", 0.6671, 0.6656, 0.5748], ["N", 0.8334, 0.9998, 0.5761], ["N", 0.6682, 0.1665, 0.575], ["N", 0.8355, 0.5013, 0.5754], ["N", 0.0009, 0.8312, 0.5767], ["N", 0.0019, 0.3338, 0.5763], ["Ga", 0.1668, 0.6663, 0.5339], ["Ga", 0.3344, 0.0001, 0.5345], ["Ga", 0.1671, 0.167, 0.534], ["Ga", 0.3331, 0.4996, 0.5342], ["Ga", 0.5, 0.8335, 0.5349], ["Ga", 0.5001, 0.3332, 0.5342], ["Ga", 0.6669, 0.6665, 0.5342], ["Ga", 0.8332, 0.0001, 0.5347], ["Ga", 0.6666, 0.1663, 0.5343], ["Ga", 0.8338, 0.5005, 0.5344], ["Ga", 0.9999, 0.8327, 0.5348], ["Ga", 0.0003, 0.3334, 0.5347], ["N", 0.0, 0.5, 0.5208], ["N", 0.1667, 0.8333, 0.5208], ["N", 0.0, 0.0, 0.5208], ["N", 0.1667, 0.3333, 0.5208], ["N", 0.3333, 0.6667, 0.5208], ["N", 0.3333, 0.1667, 0.5208], ["N", 0.5, 0.5, 0.5208], ["N", 0.6667, 0.8333, 0.5208], ["N", 0.5, 0.0, 0.5208], ["N", 0.6667, 0.3333, 0.5208], ["N", 0.8333, 0.6667, 0.5208], ["N", 0.8333, 0.1667, 0.5208], ["Ga", 0.0, 0.5, 0.4798], ["Ga", 0.1667, 0.8333, 0.4798], ["Ga", 0.0, 0.0, 0.4798], ["Ga", 0.1667, 0.3333, 0.4798], ["Ga", 0.3333, 0.6667, 0.4798], ["Ga", 0.3333, 0.1667, 0.4798], ["Ga", 0.5, 0.5, 0.4798], ["Ga", 0.6667, 0.8333, 0.4798], ["Ga", 0.5, 0.0, 0.4798], ["Ga", 0.6667, 0.3333, 0.4798], ["Ga", 0.8333, 0.6667, 0.4798], ["Ga", 0.8333, 0.1667, 0.4798], ["N", 0.1667, 0.6667, 0.4663], ["N", 0.3333, 1.0, 0.4663], ["N", 0.1667, 0.1667, 0.4663], ["N", 0.3333, 0.5, 0.4663], ["N", 0.5, 0.8333, 0.4663], ["N", 0.5, 0.3333, 0.4663], ["N", 0.6667, 0.6667, 0.4663], ["N", 0.8333, 1.0, 0.4663], ["N", 0.6667, 0.1667, 0.4663], ["N", 0.8333, 0.5, 0.4663], ["N", 0.0, 0.8333, 0.4663], ["N", 1.0, 0.3333, 0.4663], ["Ga", 0.1667, 0.6667, 0.4253], ["Ga", 0.3333, 1.0, 0.4253], ["Ga", 0.1667, 0.1667, 0.4253], ["Ga", 0.3333, 0.5, 0.4253], ["Ga", 0.5, 0.8333, 0.4253], ["Ga", 0.5, 0.3333, 0.4253], ["Ga", 0.6667, 0.6667, 0.4253], ["Ga", 0.8333, 1.0, 0.4253], ["Ga", 0.6667, 0.1667, 0.4253], ["Ga", 0.8333, 0.5, 0.4253], ["Ga", 0.0, 0.8333, 0.4253], ["Ga", 1.0, 0.3333, 0.4253], ["N", 0.0, 0.5, 0.4118], ["N", 0.1667, 0.8333, 0.4118], ["N", 0.0, 0.0, 0.4118], ["N", 0.1667, 0.3333, 0.4118], ["N", 0.3333, 0.6667, 0.4118], ["N", 0.3333, 0.1667, 0.4118], ["N", 0.5, 0.5, 0.4118], ["N", 0.6667, 0.8333, 0.4118], ["N", 0.5, 0.0, 0.4118], ["N", 0.6667, 0.3333, 0.4118], ["N", 0.8333, 0.6667, 0.4118], ["N", 0.8333, 0.1667, 0.4118], ["Ga", 0.0, 0.5, 0.3708], ["Ga", 0.1667, 0.8333, 0.3708], ["Ga", 0.0, 0.0, 0.3708], ["Ga", 0.1667, 0.3333, 0.3708], ["Ga", 0.3333, 0.6667, 0.3708], ["Ga", 0.3333, 0.1667, 0.3708], ["Ga", 0.5, 0.5, 0.3708], ["Ga", 0.6667, 0.8333, 0.3708], ["Ga", 0.5, 0.0, 0.3708], ["Ga", 0.6667, 0.3333, 0.3708], ["Ga", 0.8333, 0.6667, 0.3708], ["Ga", 0.8333, 0.1667, 0.3708], ["N", 0.1667, 0.6667, 0.3573], ["N", 0.3333, 1.0, 0.3573], ["N", 0.1667, 0.1667, 0.3573], ["N", 0.3333, 0.5, 0.3573], ["N", 0.5, 0.8333, 0.3573], ["N", 0.5, 0.3333, 0.3573], ["N", 0.6667, 0.6667, 0.3573], ["N", 0.8333, 1.0, 0.3573], ["N", 0.6667, 0.1667, 0.3573], ["N", 0.8333, 0.5, 0.3573], ["N", 0.0, 0.8333, 0.3573], ["N", 1.0, 0.3333, 0.3573], ["H", 0.3333, 1.0, 0.3359], ["H", 0.1667, 0.1667, 0.3359], ["H", 0.3333, 0.5, 0.3359], ["H", 0.5, 0.8333, 0.3359], ["H", 0.6667, 0.6667, 0.3359], ["H", 0.6667, 0.1667, 0.3359], ["H", 0.8333, 0.5, 0.3359], ["H", 0.0, 0.8333, 0.3359], ["H", 1.0, 0.3333, 0.3359], ["Ga", 0.9967, 0.5015, 0.9983], ["Ga", 0.1637, 0.839, 0.9988], ["Ga", 0.0002, 0.0035, 0.0013], ["Ga", 0.1666, 0.3386, 1.0], ["Ga", 0.3316, 0.6672, 0.0074], ["Ga", 0.338, 0.1743, 0.9965], ["Ga", 0.5025, 0.5048, 0.9997], ["Ga", 0.6713, 0.8374, 0.0013], ["Ga", 0.5007, 0.0061, 0.0061], ["Ga", 0.6673, 0.3441, 0.9958], ["Ga", 0.8359, 0.6721, 0.9992], ["Ga", 0.8391, 0.174, 0.0024], ["N", 0.1655, 0.6712, 0.0121], ["N", 0.3324, 0.0037, 0.0126], ["N", 0.1709, 0.1721, 0.0122], ["N", 0.3361, 0.5035, 0.0146], ["N", 0.5, 0.837, 0.0135], ["N", 0.502, 0.3381, 0.0127], ["N", 0.6688, 0.6697, 0.0138], ["N", 0.8335, 0.0042, 0.0151], ["N", 0.6674, 0.1748, 0.012], ["N", 0.8328, 0.5036, 0.0127], ["N", 0.9997, 0.8357, 0.0143], ["N", 0.0041, 0.3426, 0.0148], ["Ga", 0.1636, 0.6667, 0.0547], ["Ga", 0.331, 0.0008, 0.0545], ["Ga", 0.1679, 0.1675, 0.0537], ["Ga", 0.3339, 0.4981, 0.0555], ["Ga", 0.5018, 0.8341, 0.0561], ["Ga", 0.5007, 0.3336, 0.0535], ["Ga", 0.6674, 0.6662, 0.0544], ["Ga", 0.8341, 0.0005, 0.0552], ["Ga", 0.6688, 0.1705, 0.0546], ["Ga", 0.8327, 0.5003, 0.0536], ["Ga", 0.9989, 0.8329, 0.0546], ["Ga", 0.0015, 0.3355, 0.0549], ["N", 0.0, 0.5, 0.0679], ["N", 0.1667, 0.8333, 0.0679], ["N", 0.0, 0.0, 0.0679], ["N", 0.1667, 0.3333, 0.0679], ["N", 0.3333, 0.6667, 0.0679], ["N", 0.3333, 0.1667, 0.0679], ["N", 0.5, 0.5, 0.0679], ["N", 0.6667, 0.8333, 0.0679], ["N", 0.5, 0.0, 0.0679], ["N", 0.6667, 0.3333, 0.0679], ["N", 0.8333, 0.6667, 0.0679], ["N", 0.8333, 0.1667, 0.0679], ["Ga", 0.0, 0.5, 0.109], ["Ga", 0.1667, 0.8333, 0.109], ["Ga", 0.0, 0.0, 0.109], ["Ga", 0.1667, 0.3333, 0.109], ["Ga", 0.3333, 0.6667, 0.109], ["Ga", 0.3333, 0.1667, 0.109], ["Ga", 0.5, 0.5, 0.109], ["Ga", 0.6667, 0.8333, 0.109], ["Ga", 0.5, 0.0, 0.109], ["Ga", 0.6667, 0.3333, 0.109], ["Ga", 0.8333, 0.6667, 0.109], ["Ga", 0.8333, 0.1667, 0.109], ["N", 0.1667, 0.6667, 0.1224], ["N", 0.3333, 1.0, 0.1224], ["N", 0.1667, 0.1667, 0.1224], ["N", 0.3333, 0.5, 0.1224], ["N", 0.5, 0.8333, 0.1224], ["N", 0.5, 0.3333, 0.1224], ["N", 0.6667, 0.6667, 0.1224], ["N", 0.8333, 1.0, 0.1224], ["N", 0.6667, 0.1667, 0.1224], ["N", 0.8333, 0.5, 0.1224], ["N", 0.0, 0.8333, 0.1224], ["N", 1.0, 0.3333, 0.1224], ["Ga", 0.1667, 0.6667, 0.1635], ["Ga", 0.3333, 1.0, 0.1635], ["Ga", 0.1667, 0.1667, 0.1635], ["Ga", 0.3333, 0.5, 0.1635], ["Ga", 0.5, 0.8333, 0.1635], ["Ga", 0.5, 0.3333, 0.1635], ["Ga", 0.6667, 0.6667, 0.1635], ["Ga", 0.8333, 1.0, 0.1635], ["Ga", 0.6667, 0.1667, 0.1635], ["Ga", 0.8333, 0.5, 0.1635], ["Ga", 0.0, 0.8333, 0.1635], ["Ga", 1.0, 0.3333, 0.1635], ["N", 0.0, 0.5, 0.1769], ["N", 0.1667, 0.8333, 0.1769], ["N", 0.0, 0.0, 0.1769], ["N", 0.1667, 0.3333, 0.1769], ["N", 0.3333, 0.6667, 0.1769], ["N", 0.3333, 0.1667, 0.1769], ["N", 0.5, 0.5, 0.1769], ["N", 0.6667, 0.8333, 0.1769], ["N", 0.5, 0.0, 0.1769], ["N", 0.6667, 0.3333, 0.1769], ["N", 0.8333, 0.6667, 0.1769], ["N", 0.8333, 0.1667, 0.1769], ["Ga", 0.0, 0.5, 0.218], ["Ga", 0.1667, 0.8333, 0.218], ["Ga", 0.0, 0.0, 0.218], ["Ga", 0.1667, 0.3333, 0.218], ["Ga", 0.3333, 0.6667, 0.218], ["Ga", 0.3333, 0.1667, 0.218], ["Ga", 0.5, 0.5, 0.218], ["Ga", 0.6667, 0.8333, 0.218], ["Ga", 0.5, 0.0, 0.218], ["Ga", 0.6667, 0.3333, 0.218], ["Ga", 0.8333, 0.6667, 0.218], ["Ga", 0.8333, 0.1667, 0.218], ["N", 0.1667, 0.6667, 0.2314], ["N", 0.3333, 1.0, 0.2314], ["N", 0.1667, 0.1667, 0.2314], ["N", 0.3333, 0.5, 0.2314], ["N", 0.5, 0.8333, 0.2314], ["N", 0.5, 0.3333, 0.2314], ["N", 0.6667, 0.6667, 0.2314], ["N", 0.8333, 1.0, 0.2314], ["N", 0.6667, 0.1667, 0.2314], ["N", 0.8333, 0.5, 0.2314], ["N", 0.0, 0.8333, 0.2314], ["N", 1.0, 0.3333, 0.2314], ["H", 0.3333, 1.0, 0.2528], ["H", 0.1667, 0.1667, 0.2528], ["H", 0.3333, 0.5, 0.2528], ["H", 0.5, 0.8333, 0.2528], ["H", 0.6667, 0.6667, 0.2528], ["H", 0.6667, 0.1667, 0.2528], ["H", 0.8333, 0.5, 0.2528], ["H", 0.0, 0.8333, 0.2528], ["H", 1.0, 0.3333, 0.2528], ["O", 0.7151, 0.9859, 0.8172], ["O", 0.4893, 0.62, 0.6714], ["O", 0.0014, 0.5617, 0.8746], ["Sc", 0.348, 0.3647, 0.7772], ["O", 0.8395, 0.8671, 0.9183], ["Ta", 0.1785, 0.567, 0.8768], ["O", 0.2622, 0.7662, 0.8763], ["O", 0.6704, 0.8417, 0.9634], ["Sc", 0.9179, 0.4717, 0.8367], ["O", 0.9201, 0.5125, 0.7919], ["O", 0.4993, 0.5271, 0.9616], ["O", 0.6632, 0.5323, 0.9084], ["Sc", 0.6711, 0.6919, 0.9391], ["O", 0.8461, 0.3387, 0.9138], ["Sc", 0.6882, 0.9061, 0.8552], ["O", 0.2786, 0.8264, 0.6763], ["Sc", 0.1143, 0.0399, 0.8236], ["O", 0.7228, 0.4634, 0.8272], ["Ta", 0.7163, 0.1748, 0.8935], ["O", 0.2249, 0.9167, 0.73], ["Ta", 0.1443, 0.1492, 0.6539], ["O", 0.772, 0.2875, 0.857], ["O", 0.7017, 0.7216, 0.7947], ["O", 0.7777, 0.7995, 0.68], ["O", 0.5673, 0.22, 0.8949], ["O", 0.6797, 0.0546, 0.9232], ["O", 0.6591, 0.486, 0.6733], ["Sc", 0.3772, 0.6669, 0.7822], ["O", 0.663, 0.8012, 0.6271], ["O", 0.8737, 0.1874, 0.9655], ["O", 0.2329, 0.2414, 0.8106], ["O", 0.4437, 0.0648, 0.7717], ["O", 0.0099, 0.5343, 0.6273], ["O", 0.4019, 0.5282, 0.811], ["Ta", 0.7517, 0.8994, 0.7841], ["Sc", 0.026, 0.9477, 0.7571], ["Sc", 0.0044, 0.3405, 0.9392], ["O", 0.4717, 0.2342, 0.7214], ["O", 0.8389, 0.6809, 0.9596], ["O", 0.4905, 0.1108, 0.8324], ["Sc", 0.8371, 0.5007, 0.6504], ["O", 0.3376, 0.5125, 0.7585], ["Ta", 0.7283, 0.4033, 0.7797], ["O", 0.1966, 0.5283, 0.6735], ["O", 0.5587, 0.976, 0.8712], ["O", 0.4817, 0.4066, 0.854], ["Sc", 0.5935, 0.2952, 0.8512], ["Sc", 0.1025, 0.8505, 0.6962], ["O", 0.3775, 0.1879, 0.9596], ["Sc", 0.5578, 0.0273, 0.7978], ["O", 0.195, 0.0215, 0.6712], ["Ta", 0.0056, 0.0659, 0.8863], ["O", 0.1116, 0.453, 0.8433], ["O", 0.5246, 0.1749, 0.6705], ["Sc", 0.2614, 0.3832, 0.8397], ["Sc", 0.8197, 0.0153, 0.9419], ["O", 0.6718, 0.3409, 0.6267], ["O", 0.8015, 0.6473, 0.6289], ["Sc", 0.0542, 0.786, 0.8697], ["Ta", 0.3471, 0.0923, 0.744], ["O", 0.2106, 0.695, 0.78], ["Sc", 0.3523, 0.9995, 0.6509], ["Ta", 0.3863, 0.9336, 0.8517], ["O", 0.0098, 0.6557, 0.6739], ["Ta", 0.6919, 0.1513, 0.6556], ["O", 0.135, 0.196, 0.8624], ["Sc", 0.5032, 0.3031, 0.9307], ["O", 0.8305, 0.0692, 0.876], ["O", 0.3221, 0.3272, 0.6692], ["O", 0.0168, 0.1335, 0.6796], ["O", 0.5559, 0.4132, 0.7848], ["O", 0.6331, 0.6925, 0.8576], ["O", 0.0272, 0.0281, 0.6263], ["O", 0.9596, 0.7418, 0.7617], ["O", 0.9782, 0.9827, 0.9635], ["O", 0.6743, 0.3768, 0.9574], ["O", 0.1506, 0.9266, 0.7942], ["Sc", 0.3359, 0.4846, 0.9343], ["O", 0.1417, 0.8544, 0.9614], ["O", 0.1826, 0.3872, 0.963], ["O", 0.2094, 0.8241, 0.626], ["O", 0.2264, 0.9612, 0.8528], ["O", 0.7027, 0.2345, 0.7902], ["O", 0.3428, 0.5399, 0.8707], ["O", 0.7423, 0.4086, 0.7412], ["O", 0.0219, 0.6979, 0.8303], ["O", 0.4028, 0.8423, 0.8216], ["O", 0.9967, 0.1694, 0.9183], ["O", 0.2298, 0.1574, 0.7567], ["Ta", 0.6684, 0.6787, 0.6528], ["O", 0.3372, 0.16, 0.6272], ["Sc", 0.5973, 0.5553, 0.8196], ["Ta", 0.1675, 0.6681, 0.6533], ["O", 0.5266, 0.0197, 0.6295], ["O", 0.1659, 0.4939, 0.9131], ["O", 0.5606, 0.8633, 0.7749], ["O", 0.1146, 0.9964, 0.9079], ["O", 0.3879, 0.3766, 0.9098], ["Sc", 0.6552, 0.346, 0.703], ["Sc", 0.8484, 0.5168, 0.9329], ["Sc", 0.8539, 0.9769, 0.7018], ["O", 0.9792, 0.4966, 0.96], ["O", 0.3055, 0.6289, 0.6272], ["O", 0.4921, 0.4955, 0.6272], ["O", 0.9482, 0.987, 0.7961], ["O", 0.9617, 0.9134, 0.8592], ["O", 0.7166, 0.0445, 0.6815], ["Sc", 0.4997, 0.3271, 0.6479], ["O", 0.9758, 0.7111, 0.9123], ["O", 0.184, 0.3261, 0.6281], ["Ta", 0.068, 0.7268, 0.7901], ["O", 0.9987, 0.9277, 0.7151], ["Ta", 0.5249, 0.5449, 0.8845], ["Ta", 0.0134, 0.8653, 0.9366], ["Ta", 0.322, 0.4913, 0.6536], ["O", 0.5052, 0.6558, 0.914], ["O", 0.8268, 0.9527, 0.7471], ["O", 0.8218, 0.1785, 0.6276], ["O", 0.7934, 0.3304, 0.6761]]}, "structure_after_r2scan": {"lattice_angstrom": [[9.567, 5.524, 0.0], [-9.567, 5.524, 0.0], [0.0, 0.0, 47.654]], "sites_fractional": [["Ga", 0.0018, 0.5006, 0.5885], ["Ga", 0.1699, 0.8295, 0.5882], ["Ga", 0.0013, 0.9998, 0.5886], ["Ga", 0.1672, 0.3298, 0.5892], ["Ga", 0.3316, 0.6624, 0.5886], ["Ga", 0.3321, 0.1631, 0.588], ["Ga", 0.4992, 0.4983, 0.5879], ["Ga", 0.6663, 0.8295, 0.5892], ["Ga", 0.5048, 0.0008, 0.5902], ["Ga", 0.6678, 0.3315, 0.5879], ["Ga", 0.8298, 0.6632, 0.5897], ["Ga", 0.833, 0.1664, 0.5896], ["N", 0.1678, 0.6637, 0.5743], ["N", 0.3364, 0.9982, 0.5755], ["N", 0.1676, 0.1655, 0.5746], ["N", 0.3325, 0.4971, 0.5751], ["N", 0.4995, 0.8313, 0.5765], ["N", 0.4997, 0.3314, 0.5752], ["N", 0.6663, 0.6641, 0.5748], ["N", 0.8325, 0.9984, 0.5762], ["N", 0.6674, 0.1653, 0.5749], ["N", 0.8346, 0.5, 0.5753], ["N", 0.0001, 0.83, 0.5767], ["N", 0.0012, 0.3324, 0.5763], ["Ga", 0.1669, 0.6661, 0.534], ["Ga", 0.3344, 1.0, 0.5346], ["Ga", 0.1671, 0.167, 0.5342], ["Ga", 0.333, 0.4995, 0.5343], ["Ga", 0.4999, 0.8334, 0.535], ["Ga", 0.5, 0.3331, 0.5343], ["Ga", 0.6669, 0.6664, 0.5343], ["Ga", 0.833, 1.0, 0.5349], ["Ga", 0.6666, 0.1662, 0.5344], ["Ga", 0.8336, 0.5004, 0.5345], ["Ga", 0.9998, 0.8326, 0.535], ["Ga", 0.0002, 0.3332, 0.5349], ["N", 0.0, 0.5, 0.5208], ["N", 0.1667, 0.8333, 0.5208], ["N", 0.0, 0.0, 0.5208], ["N", 0.1667, 0.3333, 0.5208], ["N", 0.3333, 0.6667, 0.5208], ["N", 0.3333, 0.1667, 0.5208], ["N", 0.5, 0.5, 0.5208], ["N", 0.6667, 0.8333, 0.5208], ["N", 0.5, 0.0, 0.5208], ["N", 0.6667, 0.3333, 0.5208], ["N", 0.8333, 0.6667, 0.5208], ["N", 0.8333, 0.1667, 0.5208], ["Ga", 0.0, 0.5, 0.4798], ["Ga", 0.1667, 0.8333, 0.4798], ["Ga", 0.0, 0.0, 0.4798], ["Ga", 0.1667, 0.3333, 0.4798], ["Ga", 0.3333, 0.6667, 0.4798], ["Ga", 0.3333, 0.1667, 0.4798], ["Ga", 0.5, 0.5, 0.4798], ["Ga", 0.6667, 0.8333, 0.4798], ["Ga", 0.5, 0.0, 0.4798], ["Ga", 0.6667, 0.3333, 0.4798], ["Ga", 0.8333, 0.6667, 0.4798], ["Ga", 0.8333, 0.1667, 0.4798], ["N", 0.1667, 0.6667, 0.4663], ["N", 0.3333, 1.0, 0.4663], ["N", 0.1667, 0.1667, 0.4663], ["N", 0.3333, 0.5, 0.4663], ["N", 0.5, 0.8333, 0.4663], ["N", 0.5, 0.3333, 0.4663], ["N", 0.6667, 0.6667, 0.4663], ["N", 0.8333, 1.0, 0.4663], ["N", 0.6667, 0.1667, 0.4663], ["N", 0.8333, 0.5, 0.4663], ["N", 0.0, 0.8333, 0.4663], ["N", 1.0, 0.3333, 0.4663], ["Ga", 0.1667, 0.6667, 0.4253], ["Ga", 0.3333, 1.0, 0.4253], ["Ga", 0.1667, 0.1667, 0.4253], ["Ga", 0.3333, 0.5, 0.4253], ["Ga", 0.5, 0.8333, 0.4253], ["Ga", 0.5, 0.3333, 0.4253], ["Ga", 0.6667, 0.6667, 0.4253], ["Ga", 0.8333, 1.0, 0.4253], ["Ga", 0.6667, 0.1667, 0.4253], ["Ga", 0.8333, 0.5, 0.4253], ["Ga", 0.0, 0.8333, 0.4253], ["Ga", 1.0, 0.3333, 0.4253], ["N", 0.0, 0.5, 0.4118], ["N", 0.1667, 0.8333, 0.4118], ["N", 0.0, 0.0, 0.4118], ["N", 0.1667, 0.3333, 0.4118], ["N", 0.3333, 0.6667, 0.4118], ["N", 0.3333, 0.1667, 0.4118], ["N", 0.5, 0.5, 0.4118], ["N", 0.6667, 0.8333, 0.4118], ["N", 0.5, 0.0, 0.4118], ["N", 0.6667, 0.3333, 0.4118], ["N", 0.8333, 0.6667, 0.4118], ["N", 0.8333, 0.1667, 0.4118], ["Ga", 0.0, 0.5, 0.3708], ["Ga", 0.1667, 0.8333, 0.3708], ["Ga", 0.0, 0.0, 0.3708], ["Ga", 0.1667, 0.3333, 0.3708], ["Ga", 0.3333, 0.6667, 0.3708], ["Ga", 0.3333, 0.1667, 0.3708], ["Ga", 0.5, 0.5, 0.3708], ["Ga", 0.6667, 0.8333, 0.3708], ["Ga", 0.5, 0.0, 0.3708], ["Ga", 0.6667, 0.3333, 0.3708], ["Ga", 0.8333, 0.6667, 0.3708], ["Ga", 0.8333, 0.1667, 0.3708], ["N", 0.1667, 0.6667, 0.3573], ["N", 0.3333, 1.0, 0.3573], ["N", 0.1667, 0.1667, 0.3573], ["N", 0.3333, 0.5, 0.3573], ["N", 0.5, 0.8333, 0.3573], ["N", 0.5, 0.3333, 0.3573], ["N", 0.6667, 0.6667, 0.3573], ["N", 0.8333, 1.0, 0.3573], ["N", 0.6667, 0.1667, 0.3573], ["N", 0.8333, 0.5, 0.3573], ["N", 0.0, 0.8333, 0.3573], ["N", 1.0, 0.3333, 0.3573], ["H", 0.3333, 1.0, 0.3359], ["H", 0.1667, 0.1667, 0.3359], ["H", 0.3333, 0.5, 0.3359], ["H", 0.5, 0.8333, 0.3359], ["H", 0.6667, 0.6667, 0.3359], ["H", 0.6667, 0.1667, 0.3359], ["H", 0.8333, 0.5, 0.3359], ["H", 0.0, 0.8333, 0.3359], ["H", 1.0, 0.3333, 0.3359], ["Ga", 0.9948, 0.4981, 0.9976], ["Ga", 0.1623, 0.8367, 0.9985], ["Ga", 0.9985, 0.0006, 0.0006], ["Ga", 0.1651, 0.3359, 0.9998], ["Ga", 0.3305, 0.6655, 0.0068], ["Ga", 0.3367, 0.1719, 0.9964], ["Ga", 0.5008, 0.5019, 0.9993], ["Ga", 0.6698, 0.8342, 0.0008], ["Ga", 0.4995, 0.0047, 0.0057], ["Ga", 0.6657, 0.3415, 0.9956], ["Ga", 0.8343, 0.6691, 0.9986], ["Ga", 0.8375, 0.1708, 0.002], ["N", 0.1639, 0.6685, 0.012], ["N", 0.3308, 0.0012, 0.0127], ["N", 0.169, 0.1694, 0.0121], ["N", 0.3349, 0.5017, 0.0144], ["N", 0.4993, 0.8356, 0.0134], ["N", 0.5009, 0.336, 0.0127], ["N", 0.6675, 0.667, 0.0136], ["N", 0.8322, 0.0012, 0.0149], ["N", 0.6666, 0.173, 0.0121], ["N", 0.832, 0.5015, 0.0125], ["N", 0.9984, 0.8333, 0.0141], ["N", 0.0024, 0.34, 0.0145], ["Ga", 0.1632, 0.6664, 0.0543], ["Ga", 0.3308, 0.0006, 0.0544], ["Ga", 0.1674, 0.167, 0.0535], ["Ga", 0.3338, 0.498, 0.0552], ["Ga", 0.5017, 0.834, 0.0557], ["Ga", 0.5006, 0.3335, 0.0534], ["Ga", 0.6674, 0.6658, 0.0541], ["Ga", 0.834, 0.0002, 0.0549], ["Ga", 0.6686, 0.1704, 0.0544], ["Ga", 0.8326, 0.5001, 0.0533], ["Ga", 0.9985, 0.8326, 0.0543], ["Ga", 0.0012, 0.3352, 0.0546], ["N", 0.0, 0.5, 0.0679], ["N", 0.1667, 0.8333, 0.0679], ["N", 0.0, 0.0, 0.0679], ["N", 0.1667, 0.3333, 0.0679], ["N", 0.3333, 0.6667, 0.0679], ["N", 0.3333, 0.1667, 0.0679], ["N", 0.5, 0.5, 0.0679], ["N", 0.6667, 0.8333, 0.0679], ["N", 0.5, 0.0, 0.0679], ["N", 0.6667, 0.3333, 0.0679], ["N", 0.8333, 0.6667, 0.0679], ["N", 0.8333, 0.1667, 0.0679], ["Ga", 0.0, 0.5, 0.109], ["Ga", 0.1667, 0.8333, 0.109], ["Ga", 0.0, 0.0, 0.109], ["Ga", 0.1667, 0.3333, 0.109], ["Ga", 0.3333, 0.6667, 0.109], ["Ga", 0.3333, 0.1667, 0.109], ["Ga", 0.5, 0.5, 0.109], ["Ga", 0.6667, 0.8333, 0.109], ["Ga", 0.5, 0.0, 0.109], ["Ga", 0.6667, 0.3333, 0.109], ["Ga", 0.8333, 0.6667, 0.109], ["Ga", 0.8333, 0.1667, 0.109], ["N", 0.1667, 0.6667, 0.1224], ["N", 0.3333, 1.0, 0.1224], ["N", 0.1667, 0.1667, 0.1224], ["N", 0.3333, 0.5, 0.1224], ["N", 0.5, 0.8333, 0.1224], ["N", 0.5, 0.3333, 0.1224], ["N", 0.6667, 0.6667, 0.1224], ["N", 0.8333, 1.0, 0.1224], ["N", 0.6667, 0.1667, 0.1224], ["N", 0.8333, 0.5, 0.1224], ["N", 0.0, 0.8333, 0.1224], ["N", 1.0, 0.3333, 0.1224], ["Ga", 0.1667, 0.6667, 0.1635], ["Ga", 0.3333, 1.0, 0.1635], ["Ga", 0.1667, 0.1667, 0.1635], ["Ga", 0.3333, 0.5, 0.1635], ["Ga", 0.5, 0.8333, 0.1635], ["Ga", 0.5, 0.3333, 0.1635], ["Ga", 0.6667, 0.6667, 0.1635], ["Ga", 0.8333, 1.0, 0.1635], ["Ga", 0.6667, 0.1667, 0.1635], ["Ga", 0.8333, 0.5, 0.1635], ["Ga", 0.0, 0.8333, 0.1635], ["Ga", 1.0, 0.3333, 0.1635], ["N", 0.0, 0.5, 0.1769], ["N", 0.1667, 0.8333, 0.1769], ["N", 0.0, 0.0, 0.1769], ["N", 0.1667, 0.3333, 0.1769], ["N", 0.3333, 0.6667, 0.1769], ["N", 0.3333, 0.1667, 0.1769], ["N", 0.5, 0.5, 0.1769], ["N", 0.6667, 0.8333, 0.1769], ["N", 0.5, 0.0, 0.1769], ["N", 0.6667, 0.3333, 0.1769], ["N", 0.8333, 0.6667, 0.1769], ["N", 0.8333, 0.1667, 0.1769], ["Ga", 0.0, 0.5, 0.218], ["Ga", 0.1667, 0.8333, 0.218], ["Ga", 0.0, 0.0, 0.218], ["Ga", 0.1667, 0.3333, 0.218], ["Ga", 0.3333, 0.6667, 0.218], ["Ga", 0.3333, 0.1667, 0.218], ["Ga", 0.5, 0.5, 0.218], ["Ga", 0.6667, 0.8333, 0.218], ["Ga", 0.5, 0.0, 0.218], ["Ga", 0.6667, 0.3333, 0.218], ["Ga", 0.8333, 0.6667, 0.218], ["Ga", 0.8333, 0.1667, 0.218], ["N", 0.1667, 0.6667, 0.2314], ["N", 0.3333, 1.0, 0.2314], ["N", 0.1667, 0.1667, 0.2314], ["N", 0.3333, 0.5, 0.2314], ["N", 0.5, 0.8333, 0.2314], ["N", 0.5, 0.3333, 0.2314], ["N", 0.6667, 0.6667, 0.2314], ["N", 0.8333, 1.0, 0.2314], ["N", 0.6667, 0.1667, 0.2314], ["N", 0.8333, 0.5, 0.2314], ["N", 0.0, 0.8333, 0.2314], ["N", 1.0, 0.3333, 0.2314], ["H", 0.3333, 1.0, 0.2528], ["H", 0.1667, 0.1667, 0.2528], ["H", 0.3333, 0.5, 0.2528], ["H", 0.5, 0.8333, 0.2528], ["H", 0.6667, 0.6667, 0.2528], ["H", 0.6667, 0.1667, 0.2528], ["H", 0.8333, 0.5, 0.2528], ["H", 0.0, 0.8333, 0.2528], ["H", 1.0, 0.3333, 0.2528], ["O", 0.7061, 0.9661, 0.817], ["O", 0.4869, 0.6173, 0.6714], ["O", 0.992, 0.5432, 0.8745], ["Sc", 0.3355, 0.3439, 0.777], ["O", 0.8337, 0.8552, 0.918], ["Ta", 0.1684, 0.5477, 0.8764], ["O", 0.2564, 0.7455, 0.8753], ["O", 0.665, 0.8301, 0.9631], ["Sc", 0.9094, 0.4526, 0.8363], ["O", 0.9117, 0.4932, 0.7916], ["O", 0.4946, 0.5174, 0.9613], ["O", 0.6555, 0.517, 0.9082], ["Sc", 0.6645, 0.6797, 0.9384], ["O", 0.8375, 0.3245, 0.9136], ["Sc", 0.6736, 0.8871, 0.8549], ["O", 0.2752, 0.8217, 0.6759], ["Sc", 0.103, 0.0184, 0.8237], ["O", 0.7123, 0.4421, 0.8261], ["Ta", 0.7072, 0.1589, 0.8935], ["O", 0.2174, 0.9019, 0.7293], ["Ta", 0.141, 0.1449, 0.6541], ["O", 0.7622, 0.2683, 0.8568], ["O", 0.6877, 0.6981, 0.7933], ["O", 0.7799, 0.797, 0.6793], ["O", 0.5592, 0.2052, 0.8947], ["O", 0.6697, 0.0398, 0.9234], ["O", 0.6549, 0.4823, 0.6732], ["Sc", 0.3682, 0.6461, 0.7814], ["O", 0.6592, 0.795, 0.627], ["O", 0.8668, 0.1763, 0.9652], ["O", 0.2196, 0.2195, 0.8107], ["O", 0.4364, 0.0435, 0.7711], ["O", 0.0059, 0.5314, 0.6269], ["O", 0.3892, 0.5055, 0.8105], ["Ta", 0.7407, 0.8784, 0.7838], ["Sc", 0.0181, 0.9309, 0.7575], ["Sc", 0.9983, 0.3286, 0.9386], ["O", 0.4635, 0.2165, 0.7209], ["O", 0.8344, 0.6722, 0.9592], ["O", 0.4799, 0.0921, 0.8318], ["Sc", 0.8332, 0.4961, 0.6506], ["O", 0.3274, 0.492, 0.7579], ["Ta", 0.7179, 0.3832, 0.7802], ["O", 0.192, 0.5237, 0.6732], ["O", 0.5498, 0.9626, 0.8712], ["O", 0.4742, 0.3886, 0.8538], ["Sc", 0.5834, 0.2761, 0.8509], ["Sc", 0.0949, 0.843, 0.6958], ["O", 0.3727, 0.1795, 0.9597], ["Sc", 0.5491, 0.0078, 0.7974], ["O", 0.1899, 0.0157, 0.671], ["Ta", 0.9929, 0.0465, 0.8862], ["O", 0.1018, 0.4348, 0.8428], ["O", 0.5214, 0.1705, 0.67], ["Sc", 0.2486, 0.3619, 0.8393], ["Sc", 0.813, 0.0044, 0.9416], ["O", 0.6682, 0.3381, 0.6265], ["O", 0.7969, 0.6413, 0.6286], ["Sc", 0.0442, 0.7655, 0.8691], ["Ta", 0.3405, 0.0753, 0.7439], ["O", 0.2018, 0.6758, 0.7796], ["Sc", 0.3484, 0.9954, 0.651], ["Ta", 0.3775, 0.9156, 0.8513], ["O", 0.0059, 0.6516, 0.6732], ["Ta", 0.6886, 0.1465, 0.6559], ["O", 0.1224, 0.1769, 0.8625], ["Sc", 0.4981, 0.2915, 0.9303], ["O", 0.8176, 0.049, 0.8759], ["O", 0.3186, 0.3226, 0.6691], ["O", 0.0124, 0.1287, 0.6796], ["O", 0.5426, 0.3902, 0.7847], ["O", 0.62, 0.674, 0.8568], ["O", 0.0251, 0.026, 0.6262], ["O", 0.954, 0.7247, 0.7608], ["O", 0.9733, 0.9731, 0.9632], ["O", 0.6699, 0.3682, 0.9573], ["O", 0.1417, 0.9068, 0.794], ["Sc", 0.3301, 0.4725, 0.9339], ["O", 0.1392, 0.8448, 0.961], ["O", 0.1771, 0.3784, 0.9628], ["O", 0.208, 0.8211, 0.6257], ["O", 0.215, 0.9393, 0.8526], ["O", 0.6951, 0.2146, 0.7898], ["O", 0.3325, 0.5173, 0.8707], ["O", 0.7336, 0.3949, 0.7416], ["O", 0.0104, 0.6778, 0.83], ["O", 0.3967, 0.8235, 0.8217], ["O", 0.9858, 0.1564, 0.9176], ["O", 0.2225, 0.1389, 0.757], ["Ta", 0.6656, 0.6739, 0.653], ["O", 0.3345, 0.1566, 0.627], ["Sc", 0.5849, 0.5348, 0.8188], ["Ta", 0.1648, 0.664, 0.6532], ["O", 0.5236, 0.018, 0.6292], ["O", 0.1597, 0.4792, 0.9131], ["O", 0.5514, 0.8445, 0.7744], ["O", 0.1075, 0.9859, 0.9084], ["O", 0.3811, 0.3619, 0.9099], ["Sc", 0.6481, 0.3384, 0.7034], ["Sc", 0.8419, 0.5041, 0.9321], ["Sc", 0.851, 0.9709, 0.7022], ["O", 0.9741, 0.4869, 0.9595], ["O", 0.3026, 0.6246, 0.6271], ["O", 0.4884, 0.4912, 0.6271], ["O", 0.9374, 0.9646, 0.796], ["O", 0.9526, 0.8944, 0.8593], ["O", 0.7123, 0.0378, 0.6814], ["Sc", 0.4965, 0.3232, 0.648], ["O", 0.9703, 0.6996, 0.9121], ["O", 0.1828, 0.323, 0.628], ["Ta", 0.0587, 0.7067, 0.7896], ["O", 0.9961, 0.9237, 0.7153], ["Ta", 0.5148, 0.5275, 0.8839], ["Ta", 0.0081, 0.8534, 0.9366], ["Ta", 0.3193, 0.4875, 0.6539], ["O", 0.4992, 0.6422, 0.9133], ["O", 0.816, 0.9341, 0.747], ["O", 0.8175, 0.1757, 0.6276], ["O", 0.7878, 0.3257, 0.6762]]}, "definitions": "The barrier for holes is the channel's valence edge less the insulator's, and that for electrons is the insulator's conduction edge less the channel's. By our own rule, the glass's valence edge passes over one filled level for every 20 anions, which in oxides usually puts it 0.2 to 0.7 eV under the highest, and with nitrogen can put it further. Its conduction edge passes over up to as many empty levels that are spread over fewer than ten atoms.", "run_times": ["r²SCAN and HSE06 on the channel's crystal (4 atoms): 11 s on 16 vCPUs (Intel Xeon).", "melt, quench and vibrations of the glass with PET-MAD, 6 runs (104 atoms): 848 to 2,731 s each on 4 vCPUs (AMD EPYC, Intel Xeon).", "r²SCAN relaxation of the glass in the DFT code, 6 runs (104 atoms): 116 to 658 s each on 16 vCPUs (AMD EPYC, Intel Xeon).", "levels of the glass in the DFT code, once with HSE06 and twice with dielectric-dependent PBE0, 6 runs (104 atoms): 251 to 586 s each on 16 vCPUs (AMD EPYC, Intel Xeon).", "melt and quench of the insulator on the channel with PET-MAD, 10 runs (287 atoms): 589 to 1,990 s each on 16 vCPUs (AMD EPYC, Intel Xeon).", "r²SCAN relaxation of the stack in the DFT code, 10 runs (377 atoms): 336 to 905 s each on 16 vCPUs (AMD EPYC, Intel Xeon)."]}